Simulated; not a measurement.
{"material": "MoTeS on HgI₂", "family": "stacked monolayers of unlike semiconductors", "design": {"first": "HgI2", "second": "MoTeS"}, "what": "The band offsets of one monolayer on another. The barrier for an electron is the second sheet's conduction edge less the first's, and for a hole the first's valence edge less the second's. Where a sheet's two faces are of different elements, the one named last faces the other sheet. A polar sheet's free structure may be given either way up. No sheet's stability was tested. Structures are Cartesian, in Å.", "method": "Each free sheet is relaxed in r²SCAN+rVV10 within its structure type, after a rough relaxation in PBEsol. Its band edges against the vacuum are HSE06's, with r²SCAN's shift by spin–orbit coupling. A slightly strained common cell, relaxed in r²SCAN+rVV10, adds the dipole that joining makes. It stands for a twisted or incommensurate stack, on which the spacing and binding depend. The sheets' mixing of states and screening of each other are left out, as are excitons, and an alloy is one ordered cell. All is in VASP, without spin polarisation.", "check_against_measurements": {"summary": "No barrier for electrons was scored against a measurement in this family. Five between dichalcogenides of Mo, W or Pt were missed by 0.07 eV on average (Baranowski 2017, Li 2021, Catanzaro 2023, Zhao 2024, Zhang 2025). The one that was found for another sheet, from MoS₂ into BN, is converted from two measurements for holes that disagree (Xing 2020, Huberich 2026), and the calculation is 1.3 eV under their mean. The barrier for holes failed its check, mostly through doubtful measurements that it missed by up to 2.8 eV, as from WSe₂ into SnS₂ (Zribi 2019). It was 0.4 to 0.5 eV too small into BN from three dichalcogenides (Ulstrup 2019, Sushko 2020, Magorrian 2022), and 0.4 too large from MoSe₂ into PbI₂ (Xiao 2020). From WS₂ into GaS it is 0.97 eV, against 0.58 for stoichiometric GaS and 0.92 for a sulphur-poor film (Lu 2021). The least change below is a guess from those misses. No binding energy was checked.", "properties": {"barrier for electrons": {"bar": "unchecked", "least_change_taken_as_resolved": "0.6 eV"}}, "failed": {"barrier for holes": "an error in a change of 1.12 eV, against a bar of 0.35 and 1.07 for predicting no change, mostly through three doubtful measurements among nine"}}, "caution": "Some of these results are doubtful; see the notes after them.", "first": {"name": "HgI2", "formula": "HgI2", "structure_type": "tetrahedra that share corners, as in red HgI₂", "edges_against_the_facing_vacuum_eV": {"r2SCAN": {"valence": -6.409, "conduction": -4.161}, "HSE06": {"valence": -6.797, "conduction": -3.962}, "HSE06_with_spin_orbit_shift": {"valence": -6.471, "conduction": -3.911}}, "edges_in_this_cell's_zone": ["0.04 Å⁻¹ from Γ", "0.04 Å⁻¹ from Γ"], "gap_eV": 2.56, "least_direct_gap_eV": 2.56, "vacuum_rise_from_far_to_facing_side_eV": -0.0, "before_relaxing": {"symbols": ["Hg", "I", "I"], "cell": [[4.357, 0.0, 0.0], [0.0, 4.357, 0.0], [0.0, 0.0, 17.43608]], "positions": [[0.0, 0.0, 8.71804], [2.1785, 0.0, 7.0], [0.0, 2.1785, 10.43608]]}, "relaxed": {"symbols": ["Hg", "I", "I"], "cell": [[4.359202, 0.0, 0.0], [0.0, 4.359202, 0.0], [0.0, 0.0, 17.593845]], "positions": [[0.0, 0.0, 8.796923], [2.179601, 0.0, 7.0], [0.0, 2.179601, 10.593845]]}}, "second": {"name": "MoTeS", "formula": "MoTeS", "structure_type": "trigonal prisms, like MoS₂", "edges_against_the_facing_vacuum_eV": {"r2SCAN": {"valence": -6.036, "conduction": -4.918}, "HSE06": {"valence": -6.316, "conduction": -4.807}, "HSE06_with_spin_orbit_shift": {"valence": -6.302, "conduction": -4.812}}, "edges_in_this_cell's_zone": ["0.06 Å⁻¹ from Γ", "K"], "gap_eV": 1.49, "least_direct_gap_eV": 1.747, "vacuum_rise_from_far_to_facing_side_eV": 1.564, "before_relaxing": {"symbols": ["S", "Mo", "Te"], "cell": [[3.1571, 0.0, 0.0], [-1.57855, 2.734129, 0.0], [0.0, 0.0, 17.622371]], "positions": [[-0.0, 1.822753, 7.0], [0.0, 0.0, 8.576602], [-0.0, 1.822753, 10.622371]]}, "relaxed": {"symbols": ["S", "Mo", "Te"], "cell": [[3.353592, 0.0, 0.0], [-1.676796, 2.904296, 0.0], [0.0, 0.0, 17.358721]], "positions": [[-0.0, 1.936197, 7.0], [-0.0, 0.0, 8.468787], [-0.0, 1.936197, 10.358721]]}}, "alignment": "type I, with both carriers lowest in MoTeS", "barriers_from_first_into_second_eV": {"electron": -0.851, "hole": -0.22}, "stack": {"principal_strains": [[-0.0003, -0.019], [0.0201, 0.0003]], "spacing_A": 3.449, "rigid_binding_meV_per_A2": 11.71, "rise_of_second_sheet_by_the_dipole_eV": 0.05, "before_relaxing": {"symbols": ["Hg", "I", "I", "Hg", "I", "I", "Hg", "I", "I", "Hg", "I", "I", "Hg", "I", "I", "Hg", "I", "I", "Hg", "I", "I", "Hg", "I", "I", "S", "Mo", "Te", "S", "Mo", "Te", "S", "Mo", "Te", "S", "Mo", "Te", "S", "Mo", "Te", "S", "Mo", "Te", "S", "Mo", "Te", "S", "Mo", "Te", "S", "Mo", "Te", "S", "Mo", "Te", "S", "Mo", "Te", "S", "Mo", "Te", "S", "Mo", "Te", "S", "Mo", "Te", "S", "Mo", "Te"], "cell": [[12.211197, 0.0, 0.0], [0.230252, 12.209026, 0.0], [0.0, 0.0, 24.489566]], "positions": [[0.115126, 6.104513, 8.796923], [1.612744, 4.578385, 7.0], [1.670307, 7.630641, 10.593845], [3.225488, 9.15677, 8.796923], [4.723106, 7.630641, 7.0], [4.780669, 10.682898, 10.593845], [0.0, 0.0, 8.796923], [1.72787, 10.682898, 7.0], [1.555181, 1.526128, 10.593845], [3.110362, 3.052257, 8.796923], [4.60798, 1.526128, 7.0], [4.665543, 4.578385, 10.593845], [6.220724, 6.104513, 8.796923], [7.718343, 4.578385, 7.0], [7.775906, 7.630641, 10.593845], [9.331087, 9.15677, 8.796923], [10.828705, 7.630641, 7.0], [10.886268, 10.682898, 10.593845], [6.105599, -0.0, 8.796923], [7.833468, 10.682898, 7.0], [7.66078, 1.526128, 10.593845], [9.215961, 3.052257, 8.796923], [10.713579, 1.526128, 7.0], [10.771142, 4.578385, 10.593845], [10.493586, 7.766728, 14.130845], [11.875969, 9.123286, 15.599632], [10.493586, 7.766728, 17.489566], [9.618105, 4.510987, 14.130845], [11.000488, 5.867546, 15.599632], [9.618105, 4.510987, 17.489566], [8.742625, 1.255247, 14.130845], [10.125008, 2.611805, 15.599632], [8.742625, 1.255247, 17.489566], [8.097397, 10.208533, 14.130845], [9.479779, 11.565091, 15.599632], [8.097397, 10.208533, 17.489566], [7.221916, 6.952793, 14.130845], [8.604299, 8.309351, 15.599632], [7.221916, 6.952793, 17.489566], [6.346436, 3.697052, 14.130845], [7.728819, 5.05361, 15.599632], [6.346436, 3.697052, 17.489566], [5.470956, 0.441312, 14.130845], [6.853339, 1.79787, 15.599632], [5.470956, 0.441312, 17.489566], [4.825727, 9.394598, 14.130845], [6.20811, 10.751156, 15.599632], [4.825727, 9.394598, 17.489566], [3.950247, 6.138858, 14.130845], [5.33263, 7.495416, 15.599632], [3.950247, 6.138858, 17.489566], [3.074767, 2.883117, 14.130845], [4.45715, 4.239675, 15.599632], [3.074767, 2.883117, 17.489566], [2.429538, 11.836403, 14.130845], [3.581669, 0.983935, 15.599632], [2.429538, 11.836403, 17.489566], [1.554058, 8.580663, 14.130845], [2.936441, 9.937221, 15.599632], [1.554058, 8.580663, 17.489566], [0.678578, 5.324922, 14.130845], [2.060961, 6.681481, 15.599632], [0.678578, 5.324922, 17.489566], [12.014294, 2.069182, 14.130845], [1.18548, 3.42574, 15.599632], [12.014294, 2.069182, 17.489566], [11.369066, 11.022468, 14.130845], [0.31, 0.17, 15.599632], [11.369066, 11.022468, 17.489566]]}, "relaxed": {"symbols": ["Hg", "I", "I", "Hg", "I", "I", "Hg", "I", "I", "Hg", "I", "I", "Hg", "I", "I", "Hg", "I", "I", "Hg", "I", "I", "Hg", "I", "I", "S", "Mo", "Te", "S", "Mo", "Te", "S", "Mo", "Te", "S", "Mo", "Te", "S", "Mo", "Te", "S", "Mo", "Te", "S", "Mo", "Te", "S", "Mo", "Te", "S", "Mo", "Te", "S", "Mo", "Te", "S", "Mo", "Te", "S", "Mo", "Te", "S", "Mo", "Te", "S", "Mo", "Te", "S", "Mo", "Te"], "cell": [[12.211197, 0.0, 0.0], [0.230252, 12.209026, 0.0], [0.0, 0.0, 24.422224]], "positions": [[0.115572, 6.102523, 8.845995], [1.615404, 4.575162, 7.001088], [1.671184, 7.620391, 10.631224], [3.226745, 9.157497, 8.852331], [4.723891, 7.630364, 7.005135], [4.780688, 10.690447, 10.639511], [0.002882, 0.002634, 8.851638], [1.728395, 10.682642, 7.004987], [1.557218, 1.526557, 10.645869], [3.110394, 3.051833, 8.851285], [4.605836, 1.527758, 7.001376], [4.664748, 4.575437, 10.642058], [6.219572, 6.103116, 8.853179], [7.7185, 4.578783, 7.005175], [7.782606, 7.638273, 10.631349], [9.329871, 9.155641, 8.842491], [10.830693, 7.628355, 7.0], [10.878943, 10.677332, 10.624289], [6.104189, 0.000303, 8.84752], [7.830649, 10.685459, 7.000168], [7.651556, 1.527829, 10.634301], [9.216297, 3.052557, 8.852474], [10.713502, 1.526534, 7.004991], [10.779942, 4.57906, 10.637032], [10.493568, 7.7653, 14.072501], [11.878785, 9.125704, 15.545357], [10.491201, 7.763287, 17.416515], [9.606924, 4.505953, 14.092763], [11.002831, 5.871339, 15.537469], [9.618112, 4.51077, 17.42176], [8.745299, 1.253231, 14.093448], [10.129478, 2.614651, 15.547876], [8.739865, 1.252327, 17.421352], [8.097054, 10.205522, 14.075253], [9.482947, 11.567154, 15.544781], [8.09428, 10.205547, 17.416275], [7.215056, 6.942926, 14.097927], [8.608885, 8.31173, 15.538212], [7.222181, 6.95238, 17.421965], [6.345459, 3.694576, 14.080493], [7.729178, 5.053085, 15.549325], [6.342008, 3.692947, 17.420181], [5.470226, 0.441496, 14.074779], [6.856941, 1.801849, 15.540722], [5.46809, 0.439805, 17.413881], [4.82255, 9.38717, 14.089257], [6.212058, 10.754545, 15.536951], [4.826288, 9.395573, 17.42145], [3.947813, 6.143475, 14.084331], [5.333971, 7.498326, 15.549117], [3.94724, 6.135526, 17.420658], [3.073733, 2.884928, 14.077747], [4.461697, 4.245312, 15.539202], [3.072636, 2.881569, 17.412625], [2.427255, 11.832862, 14.079944], [3.584919, 0.987316, 15.535397], [2.430433, 11.837487, 17.420161], [1.552545, 8.585647, 14.096866], [2.941038, 9.943327, 15.547438], [1.552398, 8.578543, 17.422224], [0.677757, 5.324863, 14.076956], [2.064627, 6.686063, 15.542622], [0.676115, 5.322154, 17.414512], [12.007559, 2.066457, 14.081754], [1.187759, 3.428976, 15.536106], [12.015128, 2.06952, 17.42059], [11.372416, 11.023389, 14.10255], [0.316948, 0.176433, 15.546645], [11.368145, 11.020672, 17.42222]]}}, "notes_on_the_results": {"warnings": ["One barrier is too near zero for this method to settle the type of alignment."]}, "run_times": ["r²SCAN+rVV10 relaxation of a free sheet in VASP, on 7×7 k-points (3 atoms): 397 s on 16 vCPUs (AMD EPYC).", "r²SCAN and HSE06 bands of a free sheet in VASP, on 12×12 k-points (3 atoms): 164 s on 16 vCPUs (AMD EPYC).", "r²SCAN bands of a free sheet with spin–orbit coupling in VASP, on 36×36 k-points, 2 runs (3 atoms): 470 to 1,358 s each on 16 vCPUs (Intel Xeon).", "r²SCAN+rVV10 relaxation of a free sheet in VASP, on 10×10 k-points (3 atoms): 472 s on 16 vCPUs (Intel Xeon).", "r²SCAN and HSE06 bands of a free sheet in VASP, on 18×18 k-points (3 atoms): 262 s on 16 vCPUs (Intel Xeon).", "r²SCAN+rVV10 search for the stack's spacing in VASP, on 2×2 k-points (69 atoms): 3,123 s on 60 vCPUs (AMD EPYC).", "r²SCAN+rVV10 relaxation of the stack in VASP, on 2×2 k-points (69 atoms): 2,302 s on 60 vCPUs (AMD EPYC).", "r²SCAN+rVV10 energy and dipole of the stack in VASP, on 2×2 k-points (69 atoms): 6,037 s on 60 vCPUs (AMD EPYC).", "r²SCAN+rVV10 energy and dipole of the stack's lower sheet in VASP, on 2×2 k-points (24 atoms): 200 s on 60 vCPUs (Intel Xeon).", "r²SCAN+rVV10 energy and dipole of the stack's upper sheet in VASP, on 2×2 k-points (45 atoms): 823 s on 60 vCPUs (AMD EPYC)."]}